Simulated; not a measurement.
{"formula": "Sr6Nb2O11", "space_group": "P1", "property": "surface energy and band edges", "of": {"face": "(0 1 0)", "terminations": ["O, with Sr (out of SrO) at 0.17 Å, Sr (out of SrO) at 0.41 Å, NbO3 (out of SrNbO4) at 0.68 Å, O (out of SrO) at 1.28 Å and O at 1.48 Å beneath it as cut", "Sr (out of SrO), with SrO (out of SrNbO4) at 0.52 Å, O (out of SrO) at 0.77 Å, O (out of SrO) at 1.12 Å and O at 1.43 Å beneath it as cut"]}, "method": {"name": "r²SCAN on a slab", "program": "dft"}, "notes": ["The cut isn't flat, but goes round some atoms.", "The cut breaks 20.2 Sr–O (2.41 to 2.91 Å) and 0.9 Nb–O (1.99 Å) bonds per nm², for the two new faces together.", "The slab's two sides differ, so its energy and stress are their means, and any pair of numbers is in the order of the terminations.", "The slab is bare and stoichiometric. A learned potential (PET-OMat) chose its cut.", "The remaining notes are on the crystal's structure and ground state.", "In a wide-gap oxide of Ti, V, Nb, Ta, Mo or W, the gap in r²SCAN is typically 0 to 15% below the measured edge of absorption, by our tests."], "caution": "Some of these results are doubtful; see the notes after them.", "values": {"mean_surface_energy_J_per_m2": null, "ionisation_energy_eV": null, "electron_affinity_eV": null}, "structure": {"cell": {"a": 5.952, "b": 5.962, "c": 19.284, "alpha": 81.7, "beta": 82.42, "gamma": 60.09}, "sites": [["Sr", "1a", 0, 0, 0], ["Sr", "1a", 0.0257, 0.081, 0.8166], ["Sr", "1a", 0.177, 0.2625, 0.402], ["Sr", "1a", 0.2273, 0.3586, 0.2186], ["Sr", "1a", 0.3091, 0.3161, 0.0301], ["Sr", "1a", 0.3882, 0.4441, 0.689], ["Sr", "1a", 0.4734, 0.5877, 0.5004], ["Sr", "1a", 0.5252, 0.6342, 0.3178], ["Sr", "1a", 0.6641, 0.7178, 0.9011], ["Sr", "1a", 0.6924, 0.7954, 0.7183], ["Sr", "1a", 0.8271, 0.8905, 0.5292], ["Sr", "1a", 0.8774, 0.0428, 0.1888], ["Nb", "1a", 0.0281, 0.2454, 0.6093], ["Nb", "1a", 0.342, 0.3997, 0.8596], ["Nb", "1a", 0.6742, 0.6796, 0.1093], ["Nb", "1a", 0.8483, 0.9568, 0.359], ["O", "1a", 0.0065, 0.6797, 0.1093], ["O", "1a", 0.0528, 0.5182, 0.7954], ["O", "1a", 0.0836, 0.0691, 0.2964], ["O", "1a", 0.0968, 0.6719, 0.9236], ["O", "1a", 0.1479, 0.7031, 0.4167], ["O", "1a", 0.1601, 0.0632, 0.529], ["O", "1a", 0.1831, 0.4761, 0.5817], ["O", "1a", 0.2153, 0.1081, 0.6901], ["O", "1a", 0.2337, 0.1548, 0.9126], ["O", "1a", 0.4443, 0.6453, 0.802], ["O", "1a", 0.4863, 0.8041, 0.0288], ["O", "1a", 0.5194, 0.0392, 0.1369], ["O", "1a", 0.5411, 0.5553, 0.1898], ["O", "1a", 0.5443, 0.2005, 0.3047], ["O", "1a", 0.5903, 0.1199, 0.7984], ["O", "1a", 0.6244, 0.8425, 0.422], ["O", "1a", 0.6283, 0.2911, 0.9244], ["O", "1a", 0.6967, 0.5777, 0.6097], ["O", "1a", 0.7522, 0.2404, 0.4214], ["O", "1a", 0.7976, 0.0904, 0.6361], ["O", "1a", 0.9023, 0.32, 0.0817], ["O", "1a", 0.9294, 0.6883, 0.2941]], "relaxed_in": "r²SCAN", "starting_structure": "a calculated one from the Alexandria database", "slab": {"atoms": 114, "thickness_A": 15.4, "surface_cell": {"a": 5.95, "b": 19.28, "gamma": 97.6}}}, "ground_state": {"method": "r²SCAN", "program": "dft", "energy_above_hull_meV_per_atom": 0, "magnetic_order": "none"}, "notes_on_the_results": {"notes": ["As cut, the slab has an electric field inside, from a polar cut or from charge that passes between its sides, and it wasn't relaxed. Another termination of this face needn't have one. Such a field tilts a slab's levels, and makes its energy depend on its thickness. So its figures are unreliable, and none is given as a value."], "on_the_method": {"known_error": "None applies, since it gives no value."}}, "run_times": {"this_property": ["The learned potential PET-OMat, first guess at the structure, which DFT may not use (38 atoms): 15 s on 4 vCPUs (Intel Xeon).", "The learned potential PET-OMat, screening and relaxations of candidate slabs, 7 runs: from 1.9 min (at most 128 atoms, 1 face) to 14 min (at most 128 atoms, 15 faces) on 16 vCPUs, summing to 42 min.", "r²SCAN single point, 29 runs: from 17 s (38 atoms, 24 k-points) to 12 min (152 atoms, 30 k-points, cell with vacuum) on 16 vCPUs (AMD EPYC), summing to 1.7 h.", "r²SCAN single point (190 atoms, 30 k-points, cell with vacuum): 9.2 min on 32 vCPUs (AMD EPYC).", "r²SCAN relaxation in a fixed cell, 2 runs (3 k-points, cell with vacuum): 75 s (114 atoms, 6 steps) and 3.6 min (190 atoms, 8 steps) on 16 vCPUs (AMD EPYC).", "r²SCAN single point with band energies, 3 runs: from 15 s (38 atoms, 16 k-points, bands at 1 k-point) to 8.8 min (190 atoms, 4 k-points, bands at 14 k-points, cell with vacuum) on 16 vCPUs, summing to 9.4 min.", "HSE06 single point with band energies (38 atoms, 16 k-points, bands at 4 k-points): 71 s on 32 vCPUs (AMD EPYC).", "HSE06 single point (114 atoms, 3 k-points, cell with vacuum): 5.6 min on 16 vCPUs (AMD EPYC).", "Together these used 49 vCPU-hours.", "These runs were for 9 cuts of its faces together."]}}